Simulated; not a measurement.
{"formula": "LuY3O6", "space_group": "C2", "property": "point defect", "of": {"defect": "Mg on Y's site", "site": ["Y", "4c", 0.0009, 0.2808, 0.2478]}, "method": {"name": "HSE06 supercell at one k-point, with the atoms held where r²SCAN left them after a search in PBEsol, and corrected for its size", "program": "VASP 6.6.1, with our DFT code for the band gap and the permittivities, and pydefect 0.10.1 for the correction", "known_error": "Only two deep acceptors' levels were checked, which were 0.06 and 0.13 eV deeper than measured; it binds localised holes less deeply than our study in r²SCAN, by up to 2 eV in the widest gaps."}, "notes": ["This Mg has no valence electron left to give once the defect's charge is −1, so at +1 the further holes are on the host's atoms. Only the nearest neighbours are listed, so longer bonds may be left out.", "The remaining notes are on the crystal's structure and ground state.", "The gap in r²SCAN is typically 20 to 30% too narrow, by our tests."], "caution": "Some of these results are doubtful; see the notes after them.", "structure": {"cell": {"a": 14.913, "b": 10.548, "c": 10.543, "beta": 134.99}, "sites": [["Lu", "2a", 0, 0, 0], ["Lu", "2a", 0, 0.498, 0], ["Lu", "4c", 0.249, 0.2819, 0.2166], ["Y", "2b", 0, 0.0636, 0.5], ["Y", "2b", 0, 0.5656, 0.5], ["Y", "4c", 0.0009, 0.2808, 0.2478], ["Y", "4c", 0.0005, 0.7827, 0.7504], ["Y", "4c", 0.2174, 0.5319, 0.4671], ["Y", "4c", 0.2187, 0.0319, 0.969], ["Y", "4c", 0.249, 0.7819, 0.2809], ["O", "4c", 0.0959, 0.6501, 0.2038], ["O", "4c", 0.0981, 0.4119, 0.4879], ["O", "4c", 0.0995, 0.1517, 0.995], ["O", "4c", 0.1017, 0.9104, 0.7087], ["O", "4c", 0.128, 0.9249, 0.2778], ["O", "4c", 0.1285, 0.423, 0.9793], ["O", "4c", 0.1301, 0.1409, 0.4787], ["O", "4c", 0.1305, 0.6427, 0.7814], ["O", "4c", 0.1395, 0.8818, 0.0202], ["O", "4c", 0.1409, 0.1842, 0.7626], ["O", "4c", 0.1417, 0.3798, 0.2587], ["O", "4c", 0.1432, 0.6863, 0.5239]], "relaxed_in": "r²SCAN", "starting_structure": "a guess, made by putting other elements into another crystal's structure, and relaxing or resizing it with learned potentials"}, "values": {"host_band_gap_eV": 5.59, "stable_charges": [1, -1], "transition_levels": [{"charges": "+1/-1", "above_valence_band_eV": 0.82, "below_conduction_band_eV": 4.77}]}, "ground_state": {"method": "r²SCAN", "program": "our DFT code", "energy_above_hull_meV_per_atom": 2, "magnetic_order": "none"}, "notes_on_the_results": {"notes": ["Charges from +3 to −1 were calculated, in a supercell of 80 atoms whose images lie 10.5 Å apart. There, at one mean-value k-point, away from Γ, VASP relaxed 16 defect structures with PBEsol, and then, with r²SCAN, the best at each charge that the defect held. A relaxation stops, often at its first step in the second functional, once it is predicted to gain under 4 meV more in the first or 8 meV in the second, and that gain is counted. One that runs out of steps may have up to 50 meV left. The size correction (after Kumagai and Oba) uses a static permittivity of 12.7 to 12.9 by axis. Of three sites it is on the one that is lowest at a charge of −1, by 0.10 and 0.11 eV in PBEsol. Its other charges were started only there, and on another site its levels may differ. Of the seven sites that Y has, only three were calculated.", "VASP then ran HSE06 on three of the defect's structures and on the perfect cell, with the atoms held. Those are the states that were stable in r²SCAN or might become so, and the hybrid hasn't tested any other charge. The valence-band top is the perfect cell's highest level, moved by r²SCAN's step from its k-point to the true top, and the gap of 5.6 eV is HSE06's by our DFT code.", "As the Fermi level rises through the gap, the defect's charge goes from +1 to −1. (+1/−1) lies 0.82 eV above the valence-band top and 4.77 eV below the conduction-band bottom. It takes more than one electron at once (negative U), and there the charge 0 lies 0.10 eV higher.", "Counting from the valence-band top, the study from r²SCAN's energies, in the same gap, has (+1/0) unsettled at 0.43 eV; (0/−1) at 1.06 eV. That study's energy at a charge of 0 isn't plain r²SCAN's, whose self-interaction tends to spread a carrier. The trapped hole's energy is taken from its orbital, as calculated in the same structure without that carrier.", "At a charge of −1, it has 6 O at 2.21 to 2.24 Å, where Y had 6 O at 2.28 Å. At a charge of +1, it has 6 O at 2.02 to 2.32 Å, where Y had 6 O at 2.28 Å, and lies 0.3 Å off the site, and 2 O atoms have moved 0.7 Å towards the defect's site, and two O have formed a bond of 1.56 Å.", "At a charge of +1, HSE06 leaves a force of 0.9 eV/Å, net of any in the perfect cell, on an atom, so that state might gain up to some tenths of an eV by relaxing. With self-interaction taken out, the study in r²SCAN traps a hole 1.06 eV from the valence-band top, at a charge of 0. Methods can differ by half an eV or more on such a carrier, even on one structure.", "HSE06 often makes so wide a gap too narrow, by a few tenths of an eV or, in the widest, by over 2 eV, so levels may lie further from one edge or both than is given, and one just inside the true gap may be missed."]}, "run_times": {"this_property": ["Our DFT code, r²SCAN single point (40 atoms, 24 k-points): 16 s on 16 vCPUs (AMD EPYC).", "Our DFT code, HSE06 single point with band energies (40 atoms, 2×2×2 k-mesh, bands at 2 k-points): 5.1 min on 16 vCPUs (AMD EPYC).", "Our DFT code, r²SCAN single point with band energies (40 atoms, 32 k-points, bands at 4 k-points): 25 s on 16 vCPUs (AMD EPYC).", "Our DFT code, r²SCAN DFPT Γ-point phonons, permittivity and Born charges with their ground state (40 atoms, 24 k-points, further k-points of its own for the field's response): 5.0 min on 16 vCPUs (AMD EPYC).", "pydefect, finite-size charge corrections, 25 runs: 2 to 4 s each on 4 vCPUs, summing to 59 s.", "Its runs, timed or not, include those on the perfect crystal, and the semilocal search for the defect's structures."]}}